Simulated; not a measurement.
{"series": "Ions by the loss of Cl from GeEtClₙ, in the gas", "what_changes": "the number of Cl ligands, n", "about": "These values are gathered from the members' own records, and the series may have further members that aren't given here. A pair of members is compared in the methods that have both. The methods disagree on it if two put it in opposite orders, each by more than any stated margin, and it's otherwise too close to tell if one is within that margin. Signs are counted likewise. A percentage is null where the mean size is within the margin. Agreement between methods doesn't show that they're right.", "quantities": [{"quantity": "the threshold at 0 K of dissociative attachment, with the electron on what is lost, in eV", "methods_and_checks": ["A threshold is the least energy that an electron has to bring for the parts at rest, with no barrier or resonance calculated, and a negative one means that the step gives out energy. Single points in PySCF, in a triple-zeta basis with diffuse functions (quadruple zeta for CCSD(T)), on ωB97X-D3(BJ) structures, with a shared spin–orbit shift and, unless the value is vertical, zero-point energy. A member may never have been made. Each ion has the lowest form that any start reached. Other isomers weren't searched for, and may lie lower. Thresholds of attachment aren't checked against measurements."], "members": [{"member": "e⁻ + GeEtCl → GeEt + Cl⁻", "ωB97M-V": 0.59, "PBE0-D3(BJ)": 0.64, "r²SCAN-D4": 0.62, "B2GP-PLYP-D3(BJ)": 0.63, "CCSD(T)": 0.61}, {"member": "e⁻ + GeEtCl2 → GeEtCl + Cl⁻", "ωB97M-V": -0.94, "PBE0-D3(BJ)": -0.72, "r²SCAN-D4": -0.66, "B2GP-PLYP-D3(BJ)": -0.83, "CCSD(T)": -0.89}, {"member": "e⁻ + GeEtCl3 → GeEtCl2 + Cl⁻", "ωB97M-V": 0.42, "PBE0-D3(BJ)": 0.44, "r²SCAN-D4": 0.36, "B2GP-PLYP-D3(BJ)": 0.49, "CCSD(T)": 0.53}], "agreement": {"margin": 0.05, "all methods": {"on_each_member's_sign": {"agree": 3, "disagree": 0}, "on_each_pair's_order": {"agree": 3, "disagree": 0}}, "PBE0-D3(BJ) against ωB97M-V": {"on_each_member's_sign": {"agree": 3, "disagree": 0}, "on_each_pair's_order": {"agree": 3, "disagree": 0}, "mean_difference": 0.0967, "mean_absolute_difference_as_percent_of_the_mean_size": 14.9, "mean_absolute_difference_in_changes_between_members_as_percent_of_their_mean_size": 13.1}, "r²SCAN-D4 against ωB97M-V": {"on_each_member's_sign": {"agree": 3, "disagree": 0}, "on_each_pair's_order": {"agree": 3, "disagree": 0}, "mean_difference": 0.0833, "mean_absolute_difference_as_percent_of_the_mean_size": 19.0, "mean_absolute_difference_in_changes_between_members_as_percent_of_their_mean_size": 22.2}, "B2GP-PLYP-D3(BJ) against ωB97M-V": {"on_each_member's_sign": {"agree": 3, "disagree": 0}, "on_each_pair's_order": {"agree": 3, "disagree": 0}, "mean_difference": 0.0733, "mean_absolute_difference_as_percent_of_the_mean_size": 11.3, "mean_absolute_difference_in_changes_between_members_as_percent_of_their_mean_size": 4.6}, "CCSD(T) against ωB97M-V": {"on_each_member's_sign": {"agree": 3, "disagree": 0}, "on_each_pair's_order": {"agree": 3, "disagree": 0}, "mean_difference": 0.06, "mean_absolute_difference_as_percent_of_the_mean_size": 9.2, "mean_absolute_difference_in_changes_between_members_as_percent_of_their_mean_size": 5.9}}}, {"quantity": "the threshold at 0 K of dissociative ionisation, in eV", "methods_and_checks": ["A threshold is the least energy that an electron has to bring for the parts at rest, with no barrier or resonance calculated, and a negative one means that the step gives out energy. Single points in PySCF, in a triple-zeta basis with diffuse functions (quadruple zeta for CCSD(T)), on ωB97X-D3(BJ) structures, with a shared spin–orbit shift and, unless the value is vertical, zero-point energy. A member may never have been made. Each ion has the lowest form that any start reached. Other isomers weren't searched for, and may lie lower. The check that follows covers only the members that are marked as within it. On 16 measured thresholds of dissociative ionisation (of halomethanes, three hydrides and three carbonyls), ωB97M-V is off by a mean of 0.25 eV (2.1%), which passes the limit of 3% that was set beforehand, as do its trends."], "members": [{"member": "e⁻ + GeEtCl → GeEt⁺ + Cl + 2 e⁻", "ωB97M-V": 10.92, "PBE0-D3(BJ)": 10.98, "r²SCAN-D4": 11.09, "B2GP-PLYP-D3(BJ)": 10.96, "CCSD(T)": 11.01}, {"member": "e⁻ + GeEtCl2 → GeEtCl⁺ + Cl + 2 e⁻", "ωB97M-V": 11.11, "PBE0-D3(BJ)": 11.12, "r²SCAN-D4": 11.18, "B2GP-PLYP-D3(BJ)": 11.1, "CCSD(T)": 11.19}, {"member": "e⁻ + GeEtCl3 → GeEtCl2⁺ + Cl + 2 e⁻", "ωB97M-V": 11.53, "PBE0-D3(BJ)": 11.49, "r²SCAN-D4": 11.54, "B2GP-PLYP-D3(BJ)": 11.5, "CCSD(T)": 11.58}], "agreement": {"margin": 0.05, "all methods": {"on_each_member's_sign": {"agree": 3, "disagree": 0}, "on_each_pair's_order": {"agree": 3, "disagree": 0}}, "PBE0-D3(BJ) against ωB97M-V": {"on_each_member's_sign": {"agree": 3, "disagree": 0}, "on_each_pair's_order": {"agree": 3, "disagree": 0}, "mean_difference": 0.01, "mean_absolute_difference_as_percent_of_the_mean_size": 0.3, "mean_absolute_difference_in_changes_between_members_as_percent_of_their_mean_size": 16.4}, "r²SCAN-D4 against ωB97M-V": {"on_each_member's_sign": {"agree": 3, "disagree": 0}, "on_each_pair's_order": {"agree": 3, "disagree": 0}, "mean_difference": 0.0833, "mean_absolute_difference_as_percent_of_the_mean_size": 0.7, "mean_absolute_difference_in_changes_between_members_as_percent_of_their_mean_size": 26.2}, "B2GP-PLYP-D3(BJ) against ωB97M-V": {"on_each_member's_sign": {"agree": 3, "disagree": 0}, "on_each_pair's_order": {"agree": 3, "disagree": 0}, "mean_difference": 0.0, "mean_absolute_difference_as_percent_of_the_mean_size": 0.2, "mean_absolute_difference_in_changes_between_members_as_percent_of_their_mean_size": 11.5}, "CCSD(T) against ωB97M-V": {"on_each_member's_sign": {"agree": 3, "disagree": 0}, "on_each_pair's_order": {"agree": 3, "disagree": 0}, "mean_difference": 0.0733, "mean_absolute_difference_as_percent_of_the_mean_size": 0.7, "mean_absolute_difference_in_changes_between_members_as_percent_of_their_mean_size": 6.6}}}, {"quantity": "the threshold at 0 K of dissociative attachment, with the electron on what remains, in eV", "methods_and_checks": ["A threshold is the least energy that an electron has to bring for the parts at rest, with no barrier or resonance calculated, and a negative one means that the step gives out energy. Single points in PySCF, in a triple-zeta basis with diffuse functions (quadruple zeta for CCSD(T)), on ωB97X-D3(BJ) structures, with a shared spin–orbit shift and, unless the value is vertical, zero-point energy. A member may never have been made. Each ion has the lowest form that any start reached. Other isomers weren't searched for, and may lie lower. Thresholds of attachment aren't checked against measurements."], "members": [{"member": "e⁻ + GeEtCl → GeEt⁻ + Cl", "ωB97M-V": 3.42, "PBE0-D3(BJ)": 3.26, "r²SCAN-D4": 3.17, "B2GP-PLYP-D3(BJ)": 3.34, "CCSD(T)": 3.24}, {"member": "e⁻ + GeEtCl2 → GeEtCl⁻ + Cl", "ωB97M-V": 1.62, "PBE0-D3(BJ)": 1.7, "r²SCAN-D4": 1.72, "B2GP-PLYP-D3(BJ)": 1.64, "CCSD(T)": 1.56}, {"member": "e⁻ + GeEtCl3 → GeEtCl2⁻ + Cl", "ωB97M-V": 1.13, "PBE0-D3(BJ)": 1.23, "r²SCAN-D4": 1.23, "B2GP-PLYP-D3(BJ)": 1.2, "CCSD(T)": 1.18}], "agreement": {"margin": 0.05, "all methods": {"on_each_member's_sign": {"agree": 3, "disagree": 0}, "on_each_pair's_order": {"agree": 3, "disagree": 0}}, "PBE0-D3(BJ) against ωB97M-V": {"on_each_member's_sign": {"agree": 3, "disagree": 0}, "on_each_pair's_order": {"agree": 3, "disagree": 0}, "mean_difference": 0.00667, "mean_absolute_difference_as_percent_of_the_mean_size": 5.5, "mean_absolute_difference_in_changes_between_members_as_percent_of_their_mean_size": 11.4}, "r²SCAN-D4 against ωB97M-V": {"on_each_member's_sign": {"agree": 3, "disagree": 0}, "on_each_pair's_order": {"agree": 3, "disagree": 0}, "mean_difference": -0.0167, "mean_absolute_difference_as_percent_of_the_mean_size": 7.3, "mean_absolute_difference_in_changes_between_members_as_percent_of_their_mean_size": 15.3}, "B2GP-PLYP-D3(BJ) against ωB97M-V": {"on_each_member's_sign": {"agree": 3, "disagree": 0}, "on_each_pair's_order": {"agree": 3, "disagree": 0}, "mean_difference": 0.00333, "mean_absolute_difference_as_percent_of_the_mean_size": 2.8, "mean_absolute_difference_in_changes_between_members_as_percent_of_their_mean_size": 6.6}, "CCSD(T) against ωB97M-V": {"on_each_member's_sign": {"agree": 3, "disagree": 0}, "on_each_pair's_order": {"agree": 3, "disagree": 0}, "mean_difference": -0.0633, "mean_absolute_difference_as_percent_of_the_mean_size": 4.7, "mean_absolute_difference_in_changes_between_members_as_percent_of_their_mean_size": 10.0}}}]}